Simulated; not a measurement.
{"formula": "IrPdAl2", "space_group": "Fm-3m", "property": "Bader charges", "method": {"name": "r²SCAN, with Bader's analysis of the density", "program": "our DFT code", "known_error": "In our tests on over 100 crystals, our DFT code's and VASP's mean charges of an element differed by 0.01 e in the median, and by about 0.3 e at most, in perchlorates, where our DFT code's match a calculation with all the electrons."}, "notes": ["A Bader charge is not an oxidation state: in a salt it's usually smaller, and in an alloy it also counts how the atoms share the space.", "Our own script averages the atoms' charges, and gives any maximum of the density on a bond between two like atoms of a non-metal or metalloid to those atoms.", "Electrons between the atoms, as in an electride, count as an atom's unless the density has a maximum there.", "The values leave out spin–orbit coupling."], "values": {"mean_charges_e": {"Ir": -2.91, "Pd": -1.33, "Al": 2.12}, "mean_basin_volumes_Å3": {"Ir": 26.3, "Pd": 19.0, "Al": 5.0}}, "structure": {"cell": {"a": 6.053}, "sites": [["Ir", "4a", 0, 0, 0], ["Pd", "4b", 0.5, 0.5, 0.5], ["Al", "8c", 0.25, 0.25, 0.25]], "relaxed_in": "r²SCAN", "starting_structure": "a calculated one from the Alexandria database"}, "ground_state": {"method": "r²SCAN", "program": "our DFT code", "energy_above_hull_meV_per_atom": 68, "magnetic_order": "none"}, "run_times": {"this_property": ["Our DFT code, r²SCAN single point with Bader charges (4 atoms, 16×16×16 k-mesh): 13 s on 4 vCPUs (Intel Xeon)."]}}